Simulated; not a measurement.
{"material": "amorphous Si₅₆C₃₆H₈ at 2.192 g/cm³", "family": "covalent amorphous films", "design": {"base": "Si", "second": "H", "second_percent": 8, "third": "C", "third_percent": 36, "fourth": null, "fourth_percent": 0, "packing": 89}, "nominal_atomic_percent": {"C": 36.0, "H": 8.0, "Si": 56.0}, "method": "One cell of this glass, which learned potentials quenched from the melt and DFT then relaxed. One cell's values scatter about the glass's. Springs hindered gas molecules from forming while it was hot, and where there is Si they also hinder any O from bonding to C or H. The density is an input. So fast a quench leaves far more dangling bonds than a real film has, and the composition may really crystallise or unmix. VASP then calculated the cells in r²SCAN+rVV10 at one k-point, without spin. A cell counts as relaxed if no force is over 0.15 eV/Å. A learned potential proposes how the ions follow a strain or a field, and directions in which it slides are pinned. That can leave one cell's modulus a fifth too high. The moduli are Voigt's averages, an upper bound. Neighbours are counted within 0.4 Å of the sum of their covalent radii but not across four-membered rings, and their means are over the atoms other than hydrogen. The mean bond length averages each kind of bond's median, and leaves out bonds to hydrogen. The formation energy is from the elements' crystals and molecules, whose runs had their own cutoff and k-meshes, with no correction. The electrons' responses are plain r²SCAN's. The spectrum is of independent electrons on a finer mesh, with the empty bands raised by HSE06's shift. The index is at 633 nm, from ε∞ in a finite field, with that spectrum's dispersion. A defect's absorption can pull a cell's index below √ε∞.", "check_against_measurements": {"summary": "Against measurements on deposited films, at their measured densities, this method's mean error, and its root-mean-square error in a change, were: Young's modulus 15% high and 31% (9 cases, and 4 with no value); index 31% high and 76% (10 cases, and 7 with no value); dielectric constant κ 4% low and 23% (13 cases, and 1 with no value). Over amorphous materials of all sorts, they were 1% high and 2% for 50 bond lengths, and 1% high and 13% for 53 coordination numbers. The index did no better than predicting no change. No formation energy or thermal conductivity was compared.", "properties": {"Young's modulus": {"bar": "missed, with an error in a change of 31%, against a bar of 22% and 143% for predicting no change", "least_change_taken_as_resolved": "37%"}, "dielectric constant κ": {"bar": "missed, with an error in a change of 23%, against a bar of 15% and 40% for predicting no change", "least_change_taken_as_resolved": "27%"}, "mean bond length": {"bar": "missed, with an error in a change of 2.7% among films, against a bar of 2% and 22% for predicting no change", "least_change_taken_as_resolved": "4%"}, "mean coordination number": {"bar": "missed, with an error in a change of 13% (15% among films), against a bar of 10% and 69% for predicting no change", "least_change_taken_as_resolved": "17%"}}, "failed": {"refractive index": "an error in a change of 76%, against a bar of 3.5% and 18% for predicting no change"}}, "doubts": ["Its gap in r²SCAN is under 0.25 eV on the spectrum's finer mesh, and defect levels often inflate such a cell's ε∞, which here is 8.8."], "atoms_in_the_cell": {"C": 38, "H": 8, "Si": 59}, "density_g_per_cm3": 2.192, "youngs_modulus_gpa": 141.291, "mean_coordination": 3.897, "mean_bond_length_angstrom": 2.006, "formation_energy_ev_per_atom": 0.224, "pressure_gpa": -5.676, "static_dielectric_constant": 12.328, "refractive_index": 2.865, "bulk_modulus_gpa": 70.585, "shear_modulus_gpa": 60.568, "electronic_dielectric_constant": 8.803, "hse06_gap_between_levels_at_gamma_ev": 0.619, "failures": [], "structure_from_the_learned_potential": {"cubic_cell_side_angstrom": 11.713, "positions_angstrom": {"C": [[4.499, 2.26, 4.549], [3.319, 3.553, 1.938], [3.28, 2.609, 7.413], [11.34, 5.662, 5.523], [10.493, 2.672, 4.647], [2.343, 4.44, 4.949], [6.36, 4.698, 0.619], [8.509, 5.542, 5.034], [9.567, 8.734, 0.468], [7.593, 2.248, 5.071], [8.616, 2.446, 11.613], [0.259, 4.403, 2.619], [8.03, 1.398, 8.232], [10.292, 5.39, 0.184], [6.303, 3.883, 6.745], [5.85, 4.709, 3.591], [9.977, 8.652, 5.63], [11.125, 9.822, 2.924], [5.965, 6.846, 5.801], [10.139, 6.87, 2.962], [11.675, 11.655, 4.85], [4.052, 0.282, 1.996], [8.206, 11.053, 6.174], [9.662, 11.412, 11.477], [6.1, 2.107, 1.841], [6.226, 11.499, 4.044], [0.526, 2.383, 7.052], [1.779, 1.87, 3.489], [11.151, 3.473, 9.947], [8.964, 0.655, 2.746], [9.45, 3.872, 7.235], [6.874, 10.66, 1.147], [5.528, 0.952, 6.925], [11.227, 1.411, 1.804], [8.084, 4.336, 9.761], [8.183, 9.328, 3.176], [8.71, 3.874, 2.558], [5.821, 2.732, 9.715]], "H": [[3.796, 0.765, 9.959], [2.043, 0.156, 8.02], [0.975, 9.062, 5.166], [1.529, 6.641, 3.793], [1.272, 7.85, 9.544], [7.687, 9.72, 10.389], [4.046, 10.59, 5.475], [5.536, 5.545, 9.784]], "Si": [[7.699, 5.281, 3.323], [0.783, 10.131, 1.695], [5.195, 10.047, 4.7], [6.913, 0.571, 5.574], [8.288, 10.146, 11.682], [7.747, 2.46, 9.77], [9.394, 0.284, 7.435], [7.93, 2.806, 6.873], [9.565, 1.128, 0.944], [5.191, 2.782, 7.812], [5.239, 1.024, 10.267], [1.494, 4.047, 1.181], [5.026, 6.346, 4.32], [0.425, 6.657, 9.238], [3.042, 3.193, 3.823], [1.927, 3.679, 6.609], [10.951, 9.945, 11.547], [9.974, 4.345, 5.521], [7.133, 5.611, 6.454], [9.645, 8.911, 7.549], [8.884, 2.332, 3.726], [2.973, 10.53, 2.677], [9.765, 8.581, 2.362], [2.785, 1.671, 1.834], [9.225, 6.984, 11.5], [8.352, 9.428, 5.069], [6.451, 0.194, 8.389], [0.904, 1.733, 0.602], [8.616, 5.288, 8.246], [5.608, 0.433, 0.824], [11.41, 9.732, 4.811], [10.753, 0.004, 3.092], [5.181, 3.898, 1.897], [1.865, 0.306, 4.499], [7.546, 3.225, 1.228], [5.24, 1.134, 3.239], [0.32, 1.77, 10.092], [7.477, 9.905, 7.591], [6.636, 8.832, 2.0], [10.296, 5.216, 2.077], [3.836, 1.286, 6.062], [1.801, 1.616, 8.22], [10.567, 11.512, 9.781], [0.043, 2.619, 3.193], [7.269, 6.403, 1.191], [7.632, 11.085, 2.823], [2.948, 6.192, 5.419], [0.583, 5.51, 7.224], [11.063, 1.383, 5.961], [9.986, 6.839, 4.809], [9.542, 3.947, 10.887], [6.294, 4.469, 10.464], [9.841, 7.129, 9.111], [6.002, 3.342, 4.938], [0.234, 4.982, 10.954], [11.116, 3.633, 8.047], [4.553, 8.563, 3.059], [0.855, 5.325, 4.151], [6.374, 8.576, 6.038]]}}, "structure_relaxed_by_dft": {"cubic_cell_side_angstrom": 11.713, "positions_angstrom": {"C": [[4.489, 2.254, 4.549], [3.324, 3.569, 1.938], [3.281, 2.584, 7.436], [11.362, 5.664, 5.52], [10.506, 2.677, 4.642], [2.31, 4.399, 4.96], [6.367, 4.719, 0.64], [8.53, 5.558, 5.024], [9.562, 8.735, 0.462], [7.602, 2.242, 5.066], [8.596, 2.451, 11.603], [0.271, 4.401, 2.599], [8.006, 1.435, 8.238], [10.298, 5.384, 0.181], [6.294, 3.885, 6.739], [5.867, 4.685, 3.597], [10.011, 8.644, 5.641], [11.148, 9.811, 2.933], [5.955, 6.835, 5.788], [10.205, 6.885, 2.955], [11.659, 11.664, 4.849], [4.061, 0.31, 2.001], [8.216, 11.051, 6.195], [9.639, 11.422, 11.432], [6.116, 2.114, 1.845], [6.229, 11.496, 4.046], [0.523, 2.365, 7.078], [1.779, 1.864, 3.469], [11.149, 3.47, 9.945], [8.969, 0.653, 2.742], [9.449, 3.885, 7.222], [6.873, 10.664, 1.151], [5.529, 0.95, 6.917], [11.233, 1.407, 1.787], [8.076, 4.355, 9.77], [8.199, 9.325, 3.178], [8.74, 3.882, 2.554], [5.8, 2.757, 9.72]], "H": [[3.773, 0.77, 10.014], [2.026, 0.107, 8.057], [1.026, 9.082, 5.216], [1.678, 6.589, 3.816], [1.222, 7.864, 9.594], [7.652, 9.707, 10.395], [4.101, 10.565, 5.525], [5.543, 5.596, 9.804]], "Si": [[7.703, 5.263, 3.333], [0.759, 10.201, 1.688], [5.202, 10.031, 4.675], [6.92, 0.566, 5.57], [8.273, 10.136, 11.683], [7.725, 2.488, 9.771], [9.373, 0.362, 7.409], [7.92, 2.822, 6.864], [9.554, 1.127, 0.929], [5.191, 2.795, 7.823], [5.225, 1.044, 10.282], [1.532, 4.055, 1.176], [4.975, 6.27, 4.352], [0.434, 6.65, 9.229], [3.038, 3.195, 3.818], [1.923, 3.656, 6.625], [10.909, 9.971, 11.503], [9.987, 4.352, 5.505], [7.137, 5.61, 6.422], [9.432, 8.669, 7.497], [8.898, 2.337, 3.719], [2.979, 10.587, 2.717], [9.782, 8.58, 2.361], [2.796, 1.681, 1.818], [9.214, 6.967, 11.518], [8.372, 9.423, 5.056], [6.443, 0.224, 8.399], [0.926, 1.729, 0.59], [8.6, 5.274, 8.236], [5.619, 0.454, 0.832], [11.455, 9.732, 4.826], [10.745, 0.021, 3.097], [5.193, 3.887, 1.907], [1.859, 0.317, 4.503], [7.559, 3.244, 1.236], [5.248, 1.141, 3.248], [0.321, 1.77, 10.09], [7.416, 9.934, 7.572], [6.633, 8.83, 2.012], [10.31, 5.216, 2.082], [3.849, 1.287, 6.067], [1.802, 1.577, 8.228], [10.532, 11.554, 9.728], [0.057, 2.621, 3.187], [7.264, 6.428, 1.211], [7.634, 11.083, 2.829], [2.879, 6.213, 5.337], [0.605, 5.507, 7.222], [11.062, 1.405, 5.962], [10.024, 6.832, 4.795], [9.539, 3.944, 10.884], [6.287, 4.497, 10.48], [9.841, 7.065, 9.144], [5.999, 3.325, 4.943], [0.239, 4.982, 10.947], [11.124, 3.659, 8.045], [4.502, 8.547, 3.018], [0.866, 5.293, 4.147], [6.413, 8.549, 6.002]]}}, "run_times": ["melt and quenches on learned NEPs in LAMMPS, and an anneal on PET-MAD-S 1.6, 6 runs (105 to 110 atoms): 2,515 to 2,701 s each on 4 vCPUs (Intel Xeon).", "r²SCAN+rVV10 relaxation in VASP, 6 runs (105 to 110 atoms): 324 to 1,068 s each on 16 vCPUs (AMD EPYC, Intel Xeon).", "r²SCAN response to a field in VASP, 3 runs (105 to 110 atoms): 1,860 to 2,554 s each on 16 vCPUs (AMD EPYC).", "r²SCAN response to a field in VASP (again, by damped steps, as the Born charges had missed their sum rule) (105 atoms): 8,225 s on 16 vCPUs (AMD EPYC).", "r²SCAN+rVV10 force constants in VASP, 3 runs (105 to 110 atoms): 699 to 1,003 s each on 16 vCPUs (AMD EPYC).", "r²SCAN+rVV10 elastic constants in VASP, 6 runs (105 to 110 atoms): 854 to 1,481 s each on 16 vCPUs (AMD EPYC, Intel Xeon).", "HSE06 levels in VASP, 4 runs (105 to 110 atoms): 124 to 706 s each on 16 vCPUs (AMD EPYC, Intel Xeon).", "r²SCAN optical spectrum in VASP, 4 runs (105 to 110 atoms): 390 to 1,032 s each on 16 vCPUs (AMD EPYC, Intel Xeon).", "r²SCAN response to a field in VASP, with no result: 49 s on 16 vCPUs (Intel Xeon)."]}